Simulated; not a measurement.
{"formula": "Y6RuIn2", "space_group": "Pmm2", "property": "electric field gradients and quadrupole couplings", "method": {"name": "r²SCAN", "program": "dft", "known_error": "In our tests on 74 crystals, none a known magnet or with a U, 83 quadrupole couplings lay typically 10% from the measured ones, but small ones can be far off, and in four salts with nearly degenerate d orbitals Fe's Mössbauer splittings were mostly 1.6 to 3 times too large."}, "notes": ["The gradients are for atoms at rest. Vzz is the tensor's principal value of largest size. A coupling is the size of eQVzz/h, for the isotope's tabulated quadrupole moment Q (Stone, IAEA, INDC(NDS)-0833, 2021). A site's number counts its element's sites in the structure's order.", "Spin–orbit coupling is left out, which can move the gradients at and beside In. In our tests it moved some heavy elements' by next to nothing, and Bi's in Bi₂Se₃ by over half.", "The gradients are those of the magnetic state, whose order, uneven filling of the orbitals or slight distortion can give a site a gradient or an asymmetry that the structure's symmetry forbids. Where it makes a site's atoms differ, the largest is given. An NQR line leaves out the hyperfine field of that order, which would split it.", "The remaining notes are on the crystal's structure and ground state.", "r²SCAN can give a metal moments that are too large, or that the real one lacks, and can choose the wrong order."], "caution": "Some of these results are doubtful; see the notes after them.", "values": {"sites": {"Y1": {"Vzz_1e21_V_per_m2": -4.69, "asymmetry": 0.59}, "Y2": {"Vzz_1e21_V_per_m2": -2.24, "asymmetry": 0.79}, "Y3": {"Vzz_1e21_V_per_m2": -2.39, "asymmetry": 0.3}, "Y4": {"Vzz_1e21_V_per_m2": 2.15, "asymmetry": 0.72}, "Y5": {"Vzz_1e21_V_per_m2": -3.44, "asymmetry": 0.14}, "Y6": {"Vzz_1e21_V_per_m2": -4.17, "asymmetry": 0.32}, "Y7": {"Vzz_1e21_V_per_m2": 2.29, "asymmetry": 0.9}, "Y8": {"Vzz_1e21_V_per_m2": -1.94, "asymmetry": 0.35}, "Ru1": {"Vzz_1e21_V_per_m2": 8.23, "asymmetry": 0.75, "isotope": "101Ru", "quadrupole_coupling_size_MHz": 91.5, "highest_NQR_line_MHz": 25.2}, "Ru2": {"Vzz_1e21_V_per_m2": 8.32, "asymmetry": 0.73, "isotope": "101Ru", "quadrupole_coupling_size_MHz": 92.5, "highest_NQR_line_MHz": 25.6}, "In1": {"Vzz_1e21_V_per_m2": 16.6, "asymmetry": 0.04, "Vzz_axis": "along a", "isotope": "115In", "quadrupole_coupling_size_MHz": 310, "highest_NQR_line_MHz": 51.7}, "In2": {"Vzz_1e21_V_per_m2": 16.5, "asymmetry": 0.04, "Vzz_axis": "along a", "isotope": "115In", "quadrupole_coupling_size_MHz": 309, "highest_NQR_line_MHz": 51.5}}}, "structure": {"cell": {"a": 3.926, "b": 14.882, "c": 8.582}, "sites": [["Y", "1a", 0, 0, 0], ["Y", "1b", 0, 0.5, 0.4981], ["Y", "1c", 0.5, 0, 0.3584], ["Y", "1d", 0.5, 0.5, 0.8649], ["Y", "2g", 0, 0.1983, 0.4008], ["Y", "2g", 0, 0.2987, 0.899], ["Y", "2h", 0.5, 0.1178, 0.7193], ["Y", "2h", 0.5, 0.379, 0.2176], ["Ru", "1a", 0, 0, 0.5854], ["Ru", "1b", 0, 0.5, 0.1181], ["In", "2h", 0.5, 0.1661, 0.0992], ["In", "2h", 0.5, 0.333, 0.6003]], "relaxed_in": "r²SCAN", "starting_structure": "a calculated one from the Alexandria database"}, "ground_state": {"method": "r²SCAN", "program": "dft", "energy_above_hull_meV_per_atom": 34, "magnetic_order": "ferromagnetic", "kind_of_order_is_decided_in_this_method": false}, "notes_on_the_results": {"notes": ["By Löwdin's projections, In1's p orbital along the axis of Vzz holds 0.75 electrons, and the two across it 0.99 each on average; In2's p orbital along the axis of Vzz holds 0.74 electrons, and the two across it 1.00 each on average. These counts move charge from anions to cations, so they compare only between sites with like neighbours, and to about 0.03 electron. In our tests such counts followed large changes of a gradient, but not always those of about 10%.", "At Y1, Y2, Y3, Y4, Y5, Y6, Y7, Y8, Ru1 and Ru2, a coarser mesh of k-points may change the gradient by up to a quarter, or by 0.04 × 10²¹ V/m² where it is small.", "Where the asymmetry is near 1, Vzz's sign and axis say little.", "The remaining notes are on the crystal's structure and ground state.", "The crystal's relaxation began in space group P-62m with 9 atoms in the primitive cell, and didn't keep that symmetry.", "The magnetic order is undecided, since the lowest states are too close to rank with confidence."]}, "run_times": {"this_property": ["r²SCAN single point with electric field gradients, 2 runs (18 atoms, spin-polarised): 3.3 min (168 k-points) and 6.4 min (396 k-points) on 16 vCPUs (AMD EPYC).", "r²SCAN single point (18 atoms, 168 k-points, spin-polarised): 4.4 min on 16 vCPUs (AMD EPYC).", "Together these used 3.8 vCPU-hours."]}}